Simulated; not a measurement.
{"formula": "Y2Rh3CuSi4", "space_group": "P-4m2", "property": "relaxed structure and formation energy", "method": {"name": "r²SCAN", "program": "dft", "known_error": "On alloys and other crystals with few anions or none in our tests, it missed measured formation enthalpies by 0.05 eV per atom and volumes by 1.5% on average. Its competing phases and elements may have used any of our builds. Put on one zero, their energies agreed within 0.13 meV per atom in nine of ten, but about one magnetic run in fifty ended in another state."}, "notes": ["A learned potential took the relaxation's first steps, and DFT finished it. No distortion of lower symmetry was looked for, except any that an order of spins or orbitals brings, so the crystal may be unstable against one.", "The hull is built from a list of measured and predicted phases of these elements, in the same method. Most of those were relaxed by a learned potential and then loosely by DFT, which in a few left the potential's cell as it was.", "In our tests the cohesive energies of 22 transition metals missed by 0.4 eV per atom on average, and a compound carries its elements' errors in proportion.", "The states at the Fermi level are averaged over about 0.1 eV.", "A label such as Rh1 counts that element's sites, in the structure's order.", "The formation energy is relative to hcp Y (ferromagnetic in r²SCAN, unlike the real metal; the moments lower that metal by about 40 meV per Y atom), fcc Rh, fcc Cu and diamond Si.", "Our list of phases has no other structure of this formula, so none was compared."], "values": {"formation_energy_eV_per_atom": -0.949, "energy_above_hull_meV_per_atom": 104, "cohesive_energy_eV_per_atom": 5.66, "band_gap_eV": 0.0, "states_at_fermi_level_per_eV_per_atom": 0.51, "unenhanced_sommerfeld_coefficient_mJ_per_K2_per_mol_of_atoms": 1.21, "density_g_per_cm3": 6.73, "volume_Å3_per_atom": 16.34, "magnetic_order": "none", "dimensions_of_bonding": 3, "is_polar": false, "nearest_neighbours_Å": {"Rh–Si": 2.37, "Cu–Si": 2.42, "Y–Rh": 3.11}, "neighbours": {"Y": "6 Rh (4 at 3.11 and 2 at 3.22 Å), 8 Si (4 at 3.11 and 4 at 3.18 Å) and 2 Cu at 3.22 Å [1 more Si at 3.80 Å]", "Rh1": "4 Si at 2.42 Å, 4 Cu at 2.88 Å and 4 Y at 3.22 Å", "Rh2": "5 Si (1 at 2.37 and 4 at 2.39 Å) and 4 Y at 3.11 Å", "Cu": "4 Si at 2.42 Å, 4 Rh at 2.88 Å and 4 Y at 3.22 Å", "Si1 and Si2": "4 Rh at 2.39 Å, 4 Si at 2.88 Å and 4 Y at 3.18 Å", "Si3": "3 Rh (1 at 2.37 and 2 at 2.42 Å), 2 Cu at 2.42 Å and 4 Y at 3.11 Å"}, "shortest_distances_of_other_pairs_Å": {"Rh–Rh": 3.82}, "lowest_mixture_of_other_formulas": [{"formula": "YRh2Si2", "space_group": "I4/mmm", "share_of_atoms": 0.75, "formation_energy_eV_per_atom": -1.194, "structure_is_from": "the Materials Project"}, {"formula": "YCu2Si2", "space_group": "I4/mmm", "share_of_atoms": 0.25, "formation_energy_eV_per_atom": -0.632, "structure_is_from": "the Materials Project"}], "energy_above_that_mixture_meV_per_atom": 104}, "structure": {"cell": {"a": 4.069, "c": 9.868}, "sites": [["Y", "2g", 0, 0.5, 0.2527], ["Rh", "1a", 0, 0, 0], ["Rh", "2g", 0, 0.5, 0.6274], ["Cu", "1b", 0.5, 0.5, 0], ["Si", "1c", 0.5, 0.5, 0.5], ["Si", "1d", 0, 0, 0.5], ["Si", "2g", 0, 0.5, 0.8675]], "relaxed_in": "r²SCAN", "before_relaxation": {"source": "a calculated one from the Alexandria database", "space_group": "P-4m2", "cell": {"a": 4.111, "c": 9.871}, "sites": [["Y", "2g", 0, 0.5, 0.2538], ["Rh", "1a", 0, 0, 0], ["Rh", "2g", 0, 0.5, 0.627], ["Cu", "1b", 0.5, 0.5, 0], ["Si", "1c", 0.5, 0.5, 0.5], ["Si", "1d", 0, 0, 0.5], ["Si", "2g", 0, 0.5, 0.868]]}}, "notes_on_the_results": {"notes": ["No lower state came from starting with parallel or opposed spins."]}, "run_times": {"relaxation_and_ground_state": ["The learned potential PET-MAD, first guess at the structure, which DFT may not use (10 atoms): 12 s on 4 vCPUs (AMD EPYC).", "r²SCAN single point, 10 runs: from 9 s (10 atoms, 200 k-points, light settings) to 47 s (20 atoms, 98 k-points, spin-polarised, light settings) on 4 vCPUs, summing to 3.3 min.", "r²SCAN single point (20 atoms, 128 k-points, spin-polarised, light settings): 23 s on 16 vCPUs (AMD EPYC).", "r²SCAN relaxation, 2 runs (10 atoms): 8 s (256 k-points, 5 steps) and 13 s (576 k-points, 4 steps) on 16 vCPUs (AMD EPYC).", "r²SCAN single point with band energies (10 atoms, 256 k-points, bands at 148 k-points): 13 s on 16 vCPUs (AMD EPYC).", "Together these used 29 vCPU-minutes."]}}